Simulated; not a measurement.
{"formula": "Tl2CuAsO4", "space_group": "P2_1", "property": "relaxed structure and formation energy", "method": {"name": "r²SCAN", "program": "our DFT code", "known_error": "On oxides and halides in our tests, it missed measured formation enthalpies by 0.07 eV per atom and volumes by 1% on average. Its competing phases and elements may have used any of our builds. Put on one zero, their energies agreed within 0.13 meV per atom in nine of ten, but about one magnetic run in fifty ended in another state."}, "notes": ["A learned potential took the relaxation's first steps, and DFT finished it. No distortion of lower symmetry was looked for, except any that an order of spins or orbitals brings, so the crystal may be unstable against one.", "The values with spin–orbit coupling rest on a further run, with no atom moved. All the others leave it out. In our tests on six compounds, our DFT code and VASP differed by 0.01 eV per atom on average in the coupling's effect on the formation energy.", "The hull is built from a list of measured and predicted phases of these elements, in the same method. Most of those were relaxed by a learned potential and then loosely by DFT, which in a few left the potential's cell as it was.", "In our tests the cohesive energies of 22 transition metals missed by 0.4 eV per atom on average, and a compound carries its elements' errors in proportion.", "Without spin–orbit coupling, which lowers free atoms of Tl, Pb, Bi and Po, the cohesive energy is too high.", "A label such as Tl1 counts that element's sites, in the structure's order.", "r²SCAN binds monovalent Cu in oxides too weakly against divalent Cu and the metal, by about 0.1 eV for each Cu atom in our test against measurement. So it makes Cu₂O unstable against CuO and Cu, though the real one is stable.", "r²SCAN puts Cu's and Ag's filled d levels too high, so such a compound's gap is typically 0.8 to 1.5 eV too narrow, and can close.", "With spin–orbit coupling a gap in r²SCAN is usually too narrow, so it needn't be nearer the real one than the gap without."], "caution": "Some of these results are doubtful; see the notes after them.", "structure": {"cell": {"a": 6.283, "b": 5.243, "c": 8.672, "beta": 98.08}, "sites": [["Tl", "2a", 0.1749, -0.0332, 0.1708], ["Tl", "2a", 0.2778, 0.5, 0.5023], ["Cu", "2a", 0.4001, 0.3792, 0.9934], ["As", "2a", 0.2153, 1.003, 0.7658], ["O", "2a", 0.0415, 0.8876, 0.8799], ["O", "2a", 0.1301, 0.959, 0.5751], ["O", "2a", 0.2384, 0.3286, 0.7997], ["O", "2a", 0.5323, 0.3781, 0.1952]], "relaxed_in": "r²SCAN", "before_relaxation": {"source": "a calculated one from the Materials Project", "space_group": "P2_1", "cell": {"a": 6.167, "b": 5.489, "c": 8.947, "beta": 99.46}, "sites": [["Tl", "2a", 0.2113, 0, 0.1854], ["Tl", "2a", 0.2661, 0.4886, 0.5118], ["Cu", "2a", 0.3361, 0.4251, 0.9878], ["As", "2a", 0.2438, 0.9992, 0.7823], ["O", "2a", 0.1208, 0.8383, 0.9105], ["O", "2a", 0.1426, 0.9186, 0.5982], ["O", "2a", 0.1957, 0.3152, 0.797], ["O", "2a", 0.4705, 0.4669, 0.1886]]}}, "values": {"formation_energy_eV_per_atom": -1.066, "energy_above_hull_meV_per_atom": 29, "cohesive_energy_eV_per_atom": 3.85, "band_gap_eV": 1.95, "gap_is_direct": false, "least_direct_gap_eV": 2.29, "density_g_per_cm3": 7.18, "volume_Å3_per_atom": 17.68, "magnetic_order": "none", "formation_energy_with_spin_orbit_eV_per_atom": -1.025, "band_gap_with_spin_orbit_eV": 1.83, "least_direct_gap_with_spin_orbit_eV": 2.17, "dimensions_of_bonding": 3, "is_polar": true, "nearest_neighbours_Å": {"As–O": 1.68, "Cu–O": 1.83, "Tl–O": 2.57}, "neighbours": {"Tl1": "3 O (1 at 2.58, 1 at 2.60 and 1 at 2.74 Å) and 2 Cu at 3.11 and 3.23 Å [TlO₃, with angles of 76, 82 and 83°; 1 more O at 3.10 Å]", "Tl2": "4 O at 2.57 to 3.08 Å [TlO₄, all to one side, with angles of 56 to 131°; 2 more O at 3.35 to 3.37 Å]", "Cu": "2 O at 1.83 and 1.86 Å (169° apart), 2 Cu at 2.90 Å and 2 Tl at 3.11 and 3.23 Å", "As": "4 O at 1.68 to 1.73 Å [AsO₄ tetrahedron, angles 107 to 114°]", "O1": "1 As at 1.69 Å and 2 Tl at 2.58 and 2.60 Å", "O2": "1 As at 1.68 Å and 3 Tl (1 at 2.57, 1 at 2.69 and 1 at 3.08 Å)", "O3": "1 As at 1.73 Å, 1 Cu at 1.86 Å (As–O–Cu 108°) and 2 Tl at 2.74 and 2.77 Å", "O4": "1 As at 1.71 Å and 1 Cu at 1.83 Å (As–O–Cu 118°)"}, "shortest_distances_of_other_pairs_Å": {"Tl–Tl": 3.76}, "lowest_mixture_of_other_formulas": [{"formula": "Tl3AsO4", "space_group": "P6_3", "share_of_atoms": 0.5, "formation_energy_eV_per_atom": -1.187, "structure_is_from": "the Materials Project"}, {"formula": "TlCuAsO4", "space_group": "C2/c", "share_of_atoms": 0.438, "formation_energy_eV_per_atom": -1.147, "structure_is_from": "the Materials Project"}, {"formula": "Cu", "share_of_atoms": 0.062}], "energy_above_that_mixture_meV_per_atom": 29}, "notes_on_the_results": {"notes": ["The crystal's relaxation moved far from the starting structure.", "Through its 3 O, Tl1 shares corners with 3 Tl (Tl–O–Tl 102 to 113°) and 3 As. Through its 4 O, Tl2 shares edges with 2 Tl and 1 As, and corners with 3 Tl (Tl–O–Tl 102 to 131°) and 2 As. Through its 4 O, As shares an edge with 1 Tl, and corners with 5 Tl. That count leaves out Cu.", "The formation energy is relative to hcp Tl, fcc Cu, black As (not its usual form) and O₂ molecules.", "Another structure of this formula, one from the Materials Project in space group P2_1/c, lies 11 meV per atom below the crystal. That structure has a formation energy of −1.076 eV per atom and 17.3 Å³ per atom, and is listed with 32 atoms in its primitive cell. On its own mesh of k-points, that structure's gap is 1.5 eV in r²SCAN. The Materials Project or the COD lists a sample in that space group.", "No moments survive from a start with parallel spins.", "The band gap is indirect, from the zone-boundary point k = (0, 0, 0.5) to a point near k = (0.5, 0.37, −0.5). The least direct gap lies at a point near k = (0.5, 0.3, −0.5). Here k is in the reciprocal axes of the conventional cell."]}, "run_times": {"relaxation_and_ground_state": ["Our DFT code, r²SCAN single point, 2 runs (16 atoms): 14 s (24 k-points) and 35 s (36 k-points, spin-polarised) on 4 vCPUs (AMD EPYC).", "Our DFT code, r²SCAN relaxation, 3 runs (16 atoms): from 10 s (36 k-points, 2 steps) to 30 s (36 k-points, 14 steps) on 16 vCPUs (AMD EPYC), summing to 59 s.", "Our DFT code, r²SCAN single point with band energies, 2 runs (16 atoms, 36 k-points): 12 s (bands at 43 k-points) and 19 s (bands at 97 k-points) on 16 vCPUs (AMD EPYC).", "Our DFT code, r²SCAN single point with band energies (16 atoms, 36 k-points, bands at 15 k-points): 23 s on 4 vCPUs (AMD EPYC).", "Our DFT code, r²SCAN+SOC single point with band energies, 2 runs (16 atoms, 24 k-points): 21 s (with a search for the band edges over many further k-points) and 24 s (bands at 15 k-points) on 16 vCPUs (AMD EPYC).", "Together these used 41 vCPU-minutes."]}}